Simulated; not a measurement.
{"property": "hyperfine couplings of a paramagnetic defect, as ESR and ENDOR would see them", "host": "θ-Al₂O₃", "formula": "Al2O3", "defect": "Si on a site of Al next to Si on a site of Al", "symbol": "Si_Al–Si_Al", "charge": 1, "spin_S": "1/2", "lies_on": "site 1 of Al's 2 kinds (4 O at a mean 1.77 Å in the crystal) and site 1 of Al's 2 kinds (4 O at a mean 1.77 Å in the crystal)", "method": "Every coupling is calculated by DFT, and not measured, in the plane-wave PAW program VASP 6.6.1 (a patched build), with the tensors as in Szász, Hornos, Marsman and Gali (Phys. Rev. B 88, 075202). Each is under its method's name: the screened hybrid HSE06; DD-PBE0, an unscreened hybrid with a share of 1/ε∞ = 0.332 of exact exchange (with ε∞ from r²SCAN in our DFT code); the meta-GGA r²SCAN; or the GGA PBEsol. With less exact exchange a trapped carrier tends to spread further. The cell has 190 sites, on r²SCAN's lattice from our DFT code, with the Γ point alone, a cutoff of 400 eV and the PAW files Al_GW, O and Si_GW. The starting structure and the spin came from an earlier search over sites, shapes and spins, in r²SCAN and HSE06 in our DFT code. HSE06 relaxed it at that spin, aiming at forces under 0.05 eV/Å. Each method was then made self-consistent at that one structure and spin, from HSE06's orbitals. The contact term includes VASP's perturbative term for the core's polarisation at O, which VASP finds with a GGA's potential in every method. It leaves out the frozen core's polarisation at Al and Si. The calculation is scalar-relativistic, with no spin–orbit coupling, and so has no g shift and no orbital term. It has no vibrations either. Nuclear spins, moments and abundances are from EasySpin's table, after Stone (IAEA INDC(NDS)-0658 and 0650).", "lab_check": "For nuclei other than transition-metal guests' own, the method passed its check against 73 measured couplings of 45 centres: HSE06's median error in a coupling's size was 7%, with 65 within 30%. DD-PBE0's was 7%, r²SCAN's 10% and PBEsol's 19%. HSE06's median error in 16 measured quadrupole couplings' sizes was 8%, and 58 of 71 centres had the point group of their source's model. Signs weren't checked, and many of the measured values were read from abstracts or from others' tables. Another 8 measured centres have no finished calculation.", "known_error": "In tests in HSE06 on a few centres, the largest coupling of the atom with the most spin changed by up to 7% in a cell twice as large (5 centres, in SiC, AlN, Si₃N₄ and HfO₂), by up to 3% with a higher cutoff and finer grids (9 centres), and by under 1% when relaxed further (10). In the first two of those tests, weaker couplings changed by up to 11% and 6%. All of those were at the Γ point. For five more centres in smaller cells of InGaZnO₄, In₂O₃ and ZnO, three of them at a mean-value point, the higher cutoff and finer grids changed none by over 4%. In narrower gaps the spin reaches further, and the errors are larger: for Se⁺ in Si, in PBEsol, 512 sites on a mesh changed the nearest Si's coupling by about 20%, and a weaker one by over a factor of two. Each PAW file was tested on a few small radicals or free ions, against all-electron X2C in PySCF in the same functional, with the coupling's operator by our own code. Each isotope below has VASP's error in a for the worst test with s-like spin, and for the worst with pure p or d spin, whose a comes from polarisation alone, where there was such a test. Those errors are percentages of the all-electron HSE06 value, and a positive one lies on the side away from zero. With p or d spin, much of r²SCAN's and PBEsol's difference from HSE06 in a is this error in the core's treatment, so b and the atoms' spins compare the functionals more fairly. The field gradients weren't tested in that way. Quadrupole couplings of B, Zn, Ga, Ge and In may be somewhat off. Searching 61 defects again, with three times the random moves, found a lower state at 7 of their 183 stable charges (4%).", "definitions": "Couplings are for H = S·A·I, with the state's whole spin S, and include the sign of the isotope's magnetic moment. The isotropic part a is the contact term. The axial part b is half of the dipolar principal value of largest size, so an axial tensor has a + 2b along its axis and a − b across it. At g = 2, 28.0 MHz splits a line by 1 mT. Vzz is the electric field gradient's principal value of largest size, and η is |Vxx − Vyy|/|Vzz|. In the methods other than HSE06, b and Vzz are from the principal values whose axes lie nearest to HSE06's. An atom's spin is the net spin, in electrons, of all the space that is nearer to it than to any other atom, so a vacancy's is shared among its neighbours. The parts by angular momentum are those within its PAW sphere, which misses much of a diffuse orbital and can take in some of a neighbour's. Places are in Å from the defect's middle. They and the axes are in the Cartesian frame of the primitive cell below. A small v is a vacancy.", "notes": ["In the search this charge was never the lowest, at any Fermi level in the gap, so it would be seen only out of equilibrium, as after light or irradiation.", "The quadrupole coupling of Al may be somewhat too small, through its PAW file."], "structure_in_HSE06": {"in_words": "One Si lies on a 4-fold site of Al, with 4 O at 1.67 to 1.73 Å. One Si lies on a 4-fold site of Al, with 4 O at 1.67 to 1.73 Å. Those two atoms are 2.51 Å apart.", "atoms_as_element_x_y_z_spin": ["Si 0.00 1.26 0.00 0.27", "Si 0.00 -1.26 0.00 0.27", "O -0.28 -1.46 -1.63 0.06", "O -0.28 1.46 -1.63 0.06", "O -1.16 -1.46 1.24 0.06", "O -1.16 1.46 1.24 0.06", "O 0.91 -2.68 0.28 0.00", "O 0.91 2.68 0.29 0.00", "O 1.14 0.00 0.34 0.13"]}, "spin_on_all_atoms_by_element": {"HSE06": {"Al": 0.05, "O": 0.42, "Si": 0.53}, "DD-PBE0": {"Al": 0.04, "O": 0.41, "Si": 0.54}, "r²SCAN": {"Al": 0.05, "O": 0.42, "Si": 0.53}, "PBEsol": {"Al": 0.07, "O": 0.43, "Si": 0.5}}, "isotopes": {"²⁹Si": {"I": "1/2", "γ/2π_MHz/T": -8.465, "natural_abundance_percent": 4.6832, "tests_on_radicals": {"with s-like spin": {"all_electron_a_in_HSE06_MHz": -416, "VASP's_error_percent": {"HSE06": 1, "r²SCAN": -5, "PBEsol": 2}}, "with pure p spin": {"all_electron_a_in_HSE06_MHz": -145, "VASP's_error_percent": {"HSE06": 3, "r²SCAN": -15, "PBEsol": 8}}, "VASP's_error_in_b_in_HSE06_percent": -1}}, "¹⁷O": {"I": "5/2", "γ/2π_MHz/T": -5.774, "Q_barn": -0.0256, "natural_abundance_percent": 0.038, "tests_on_radicals": {"with s-like spin": {"all_electron_a_in_HSE06_MHz": -275, "VASP's_error_percent": {"HSE06": 3, "r²SCAN": 15, "PBEsol": 6}}, "with pure p spin": {"all_electron_a_in_HSE06_MHz": -58.8, "VASP's_error_percent": {"HSE06": 5, "r²SCAN": 69, "PBEsol": 19}}, "VASP's_error_in_b_in_HSE06_percent": 2}}, "²⁷Al": {"I": "5/2", "γ/2π_MHz/T": 11.103, "Q_barn": 0.1466, "natural_abundance_percent": 100.0, "tests_on_radicals": {"with s-like spin": {"all_electron_a_in_HSE06_MHz": 640, "VASP's_error_percent": {"HSE06": -1, "r²SCAN": -5, "PBEsol": 0}}, "with pure p spin": {"all_electron_a_in_HSE06_MHz": -118, "VASP's_error_percent": {"HSE06": 4, "r²SCAN": 11, "PBEsol": -4}}, "VASP's_error_in_b_in_HSE06_percent": 0}}}, "about_the_shells": "No symmetry was imposed on the runs. The approximate point group has those of the crystal's operations that keep the nearby atoms within 0.07 Å (0.2 Å in a flexible network, if its bonds match), and the main spins and their couplings within 15%, in HSE06 or on a mesh if one was run. Spins and tensors are averaged over it, since the supercell and its k-point often have less symmetry than the defect. Where they split like nuclei by more than that, the group found is too low. A shell is the nuclei of one element that lie about as far from the defect's middle and whose principal values match within about 5% of the largest, by symmetry or by chance. Its values are their mean, and its place, neighbours and axis are those of one of them. Only the defect's own atoms, those with the most spin and the most strongly coupled are given, and none that lies nearly as close to the defect's image in the next cell. The values are for one frozen structure, whose spin can be gathered on fewer atoms than ESR finds. A real centre that hops or tunnels between like distortions shows their average, and one on another of the host's sites may differ.", "approximate_point_group": "Cs", "shells": [{"nucleus": "²⁹Si", "count": 2, "role": "the defect's own and the one with the most spin in HSE06", "place_Å": "0.00 1.26 0.00", "neighbours": "4 O at 1.67 to 1.73 Å", "spin_on_each_atom": {"HSE06": 0.267, "DD-PBE0": 0.269, "r²SCAN": 0.266, "PBEsol": 0.249}, "spin_in_its_sphere_in_HSE06": {"s": 0.033, "p": 0.061, "d": 0.032}, "isotropic_a_MHz": {"HSE06": -303, "DD-PBE0": -298, "r²SCAN": -311, "PBEsol": -320}, "axial_b_MHz": {"HSE06": -25.9, "DD-PBE0": -26.3, "r²SCAN": -26.1, "PBEsol": -23.4}, "principal_values_in_HSE06_MHz": [-355, -277, -277], "axis_of_b_in_HSE06": "0.53 0.84 0.12"}, {"nucleus": "¹⁷O", "count": 1, "place_Å": "1.14 0.00 0.34", "from_the_nearest_atom_with_the_most_spin_Å": 1.73, "neighbours": "2 Si at 1.73 Å and 1 Al at 1.88 Å", "spin_on_each_atom": {"HSE06": 0.126, "DD-PBE0": 0.127, "r²SCAN": 0.127, "PBEsol": 0.121}, "spin_in_its_sphere_in_HSE06": {"s": 0.018, "p": 0.081}, "isotropic_a_MHz": {"HSE06": -175, "DD-PBE0": -178, "r²SCAN": -178, "PBEsol": -169}, "core's_part_of_a_in_HSE06_MHz": 12.3, "axial_b_MHz": {"HSE06": -18.7, "DD-PBE0": -18.9, "r²SCAN": -19.0, "PBEsol": -17.4}, "principal_values_in_HSE06_MHz": [-212, -157, -156], "axis_of_b_in_HSE06": "0.96 0.00 0.28", "quadrupole_coupling_eQVzz/h_MHz": {"HSE06": 4.94, "DD-PBE0": 4.94, "r²SCAN": 4.81, "PBEsol": 4.75}, "η_in_HSE06": 0.27}, {"nucleus": "¹⁷O", "count": 2, "place_Å": "-0.28 -1.46 -1.63", "from_the_nearest_atom_with_the_most_spin_Å": 1.67, "neighbours": "1 Si at 1.67 Å and 2 Al at 1.92 Å", "spin_on_each_atom": {"HSE06": 0.057, "DD-PBE0": 0.057, "r²SCAN": 0.056, "PBEsol": 0.057}, "spin_in_its_sphere_in_HSE06": {"s": 0.008, "p": 0.031}, "isotropic_a_MHz": {"HSE06": -70.4, "DD-PBE0": -70.1, "r²SCAN": -73.1, "PBEsol": -73.5}, "core's_part_of_a_in_HSE06_MHz": 4.42, "axial_b_MHz": {"HSE06": -7.24, "DD-PBE0": -7.33, "r²SCAN": -7.43, "PBEsol": -6.91}, "principal_values_in_HSE06_MHz": [-84.9, -63.4, -62.9], "axis_of_b_in_HSE06": "-0.22 0.64 0.73", "quadrupole_coupling_eQVzz/h_MHz": {"HSE06": -3.91, "DD-PBE0": -3.94, "r²SCAN": -3.78, "PBEsol": -3.68}, "η_in_HSE06": 0.99}, {"nucleus": "²⁷Al", "count": 1, "place_Å": "2.99 0.00 0.66", "from_the_nearest_atom_with_the_most_spin_Å": 3.31, "neighbours": "6 O at 1.86 to 2.00 Å", "spin_on_each_atom": {"HSE06": 0.019, "DD-PBE0": 0.018, "r²SCAN": 0.019, "PBEsol": 0.02}, "spin_in_its_sphere_in_HSE06": {"s": 0.008, "p": 0.009, "d": 0.003}, "isotropic_a_MHz": {"HSE06": 72.4, "DD-PBE0": 68.4, "r²SCAN": 75.5, "PBEsol": 87.7}, "axial_b_MHz": {"HSE06": 4.09, "DD-PBE0": 4.07, "r²SCAN": 4.09, "PBEsol": 4.03}, "principal_values_in_HSE06_MHz": [80.6, 68.3, 68.3], "axis_of_b_in_HSE06": "1.00 0.00 0.08", "quadrupole_coupling_eQVzz/h_MHz": {"HSE06": 3.54, "DD-PBE0": 3.58, "r²SCAN": 3.34, "PBEsol": 3.41}, "η_in_HSE06": 0.23}, {"nucleus": "¹⁷O", "count": 2, "place_Å": "-1.16 -1.46 1.24", "from_the_nearest_atom_with_the_most_spin_Å": 1.71, "neighbours": "1 Si at 1.71 Å and 3 Al at 2.00 to 2.06 Å", "spin_on_each_atom": {"HSE06": 0.056, "DD-PBE0": 0.057, "r²SCAN": 0.056, "PBEsol": 0.056}, "spin_in_its_sphere_in_HSE06": {"s": 0.007, "p": 0.031}, "isotropic_a_MHz": {"HSE06": -64.8, "DD-PBE0": -64.4, "r²SCAN": -67.2, "PBEsol": -68.0}, "core's_part_of_a_in_HSE06_MHz": 4.62, "axial_b_MHz": {"HSE06": -7.29, "DD-PBE0": -7.39, "r²SCAN": -7.42, "PBEsol": -6.89}, "principal_values_in_HSE06_MHz": [-79.3, -57.6, -57.3], "axis_of_b_in_HSE06": "-0.34 -0.63 0.69", "quadrupole_coupling_eQVzz/h_MHz": {"HSE06": -3.4, "DD-PBE0": -3.43, "r²SCAN": -3.32, "PBEsol": -3.21}, "η_in_HSE06": 0.34}, {"nucleus": "²⁷Al", "count": 2, "place_Å": "0.02 -2.93 -2.83", "from_the_nearest_atom_with_the_most_spin_Å": 3.28, "neighbours": "6 O at 1.85 to 1.99 Å", "spin_on_each_atom": {"HSE06": 0.008, "DD-PBE0": 0.007, "r²SCAN": 0.008, "PBEsol": 0.009}, "spin_in_its_sphere_in_HSE06": {"s": 0.003, "p": 0.003, "d": 0.001}, "isotropic_a_MHz": {"HSE06": 29.7, "DD-PBE0": 27.5, "r²SCAN": 31.5, "PBEsol": 39.6}, "axial_b_MHz": {"HSE06": 1.67, "DD-PBE0": 1.65, "r²SCAN": 1.68, "PBEsol": 1.68}, "principal_values_in_HSE06_MHz": [33.1, 28.1, 28.1], "axis_of_b_in_HSE06": "-0.13 0.79 0.61", "quadrupole_coupling_eQVzz/h_MHz": {"HSE06": 4.21, "DD-PBE0": 4.24, "r²SCAN": 4.03, "PBEsol": 4.16}, "η_in_HSE06": 0.11}, {"nucleus": "¹⁷O", "count": 1, "place_Å": "-2.79 0.00 -0.48", "from_the_nearest_atom_with_the_most_spin_Å": 3.1, "neighbours": "3 Al at 1.75 to 1.86 Å", "spin_on_each_atom": {"HSE06": 0.039, "DD-PBE0": 0.039, "r²SCAN": 0.039, "PBEsol": 0.041}, "spin_in_its_sphere_in_HSE06": {"s": 0.002, "p": 0.014}, "isotropic_a_MHz": {"HSE06": -22.1, "DD-PBE0": -22.1, "r²SCAN": -24.0, "PBEsol": -23.6}, "core's_part_of_a_in_HSE06_MHz": 2.24, "axial_b_MHz": {"HSE06": -3.45, "DD-PBE0": -3.47, "r²SCAN": -3.76, "PBEsol": -3.5}, "principal_values_in_HSE06_MHz": [-29.0, -18.7, -18.6], "axis_of_b_in_HSE06": "1.00 0.00 0.04", "quadrupole_coupling_eQVzz/h_MHz": {"HSE06": 3.33, "DD-PBE0": 3.35, "r²SCAN": 3.19, "PBEsol": 3.05}, "η_in_HSE06": 0.13}, {"nucleus": "²⁷Al", "count": 2, "place_Å": "-1.34 -2.94 2.66", "from_the_nearest_atom_with_the_most_spin_Å": 3.43, "neighbours": "6 O at 1.86 to 2.06 Å", "spin_on_each_atom": {"HSE06": 0.007, "DD-PBE0": 0.006, "r²SCAN": 0.007, "PBEsol": 0.008}, "spin_in_its_sphere_in_HSE06": {"s": 0.002, "p": 0.002, "d": 0.001}, "isotropic_a_MHz": {"HSE06": 19.5, "DD-PBE0": 17.6, "r²SCAN": 21.1, "PBEsol": 28.2}, "axial_b_MHz": {"HSE06": 1.33, "DD-PBE0": 1.29, "r²SCAN": 1.35, "PBEsol": 1.4}, "principal_values_in_HSE06_MHz": [22.1, 18.2, 18.1], "axis_of_b_in_HSE06": "-0.12 -0.69 0.72", "quadrupole_coupling_eQVzz/h_MHz": {"HSE06": 3.73, "DD-PBE0": 3.76, "r²SCAN": 3.55, "PBEsol": 3.65}, "η_in_HSE06": 0.23}], "agreement_between_methods": {"about": "Each is against HSE06. The overlap is 1 − Σ|s − s′|/Σ(|s| + |s′|) over all atoms, and is 1 where their spins are the same. The counts and the mean are over the shells above that have a principal value of 5 MHz or more in HSE06, and the mean is of the changes' sizes, in the principal value whose axis lies nearest to that of HSE06's largest.", "DD-PBE0": {"overlap_of_the_atoms'_spins": 0.99, "shells_with_the_same_sign_of_a": "8 of 8", "same_strongest_shell": true, "mean_change_in_the_largest_principal_value_percent": 3}, "r²SCAN": {"overlap_of_the_atoms'_spins": 0.99, "shells_with_the_same_sign_of_a": "8 of 8", "same_strongest_shell": true, "mean_change_in_the_largest_principal_value_percent": 5}, "PBEsol": {"overlap_of_the_atoms'_spins": 0.96, "shells_with_the_same_sign_of_a": "8 of 8", "same_strongest_shell": true, "mean_change_in_the_largest_principal_value_percent": 13}}, "host_crystal": {"space_group": "C2/m", "primitive_cell_Å": ["0.0000 2.9100 0.0000", "-1.3533 0.0000 5.4554", "5.9045 -1.4550 -0.0128"], "supercell_matrix": [[4, -1, 0], [1, -1, -2], [3, 2, 1]], "nearest_image_Å": 12.9}, "run_times": ["a rough start in PBEsol or PBEsol+U, an HSE06 relaxation, and the couplings in HSE06 and then in the three other methods, in VASP (190 atoms): 5,353 s on 16 vCPUs (AMD EPYC)."]}